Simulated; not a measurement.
{"formula": "Sr3Ti2O7", "space_group": "I4/mmm", "property": "core-level binding energy in X-ray photoemission", "of": {"line": "Sr 3d5/2"}, "method": {"name": "HSE06 without the valence electrons' spin–orbit coupling, with a core electron taken out of one atom in a supercell of 96 atoms, and the valence electrons relaxed (ΔSCF)", "program": "dft", "known_error": "In our tests without moments, this calculation in HSE06 put 15 measured lines of elements past Ti too low by 0.4 to 2.8 eV, so only differences between one element's crystals should be set against measurements."}, "notes": ["The hole leaves the supercell charged. The DFT code adds 0.39 eV for its periodic images, with the electrons' permittivity of 4.8 to 5.0 that it gives in r²SCAN.", "Counted from the valence band's top, an energy tells as much of that top as of the atom's charge, and a spectrum that is counted from the Fermi level would lie higher.", "The sites of Sr are numbered as the structure lists them, and a value without a site is the mean over its atoms.", "The energies are the calculation's own, with no measured line to set their scale. In the supercell, the DFT code's search for a lower state of the electrons was off. Satellites, vibrations and surfaces are left out.", "The remaining notes are on the crystal's structure and ground state.", "The gap in r²SCAN is typically 20 to 30% too narrow, by our tests."], "values": {"binding_energy_from_the_valence_band_top_eV": 129.57, "binding_energy_from_the_valence_band_top_by_site_eV": {"Sr1": 129.64, "Sr2": 129.54}, "counted_from": "the valence band's top"}, "structure": {"cell": {"a": 3.902, "c": 20.343}, "sites": [["Sr", "2a", 0, 0, 0], ["Sr", "4e", 0, 0, 0.1843], ["Ti", "4e", 0, 0, 0.4024], ["O", "2b", 0, 0, 0.5], ["O", "4e", 0, 0, 0.3064], ["O", "8g", 0, 0.5, 0.0961]], "relaxed_in": "r²SCAN", "starting_structure": "a measured one from the Crystallography Open Database"}, "ground_state": {"method": "r²SCAN", "program": "dft", "energy_above_hull_meV_per_atom": 0, "magnetic_order": "none"}, "notes_on_the_results": {"notes": ["The same calculation in plain r²SCAN gives a mean of 131.63 eV. Part of that difference is the core's own, and alike in all of the element's crystals."]}, "run_times": {"this_property": ["HSE06 single point (12 atoms, 48 k-points): 13 s on 16 vCPUs (AMD EPYC).", "r²SCAN DFPT permittivity and Born charges with their ground state (12 atoms, 128 k-points, further k-points of its own for the field's response): 9 s on 16 vCPUs (AMD EPYC).", "pydefect, image-charge correction: 1 s on 4 vCPUs (AMD EPYC).", "HSE06 ΔSCF core-level binding energy from a ground state and a spin-polarised core-hole run, 2 runs (96 atoms, 6 k-points): 26 to 32 min each on 32 vCPUs (AMD EPYC).", "r²SCAN single point (12 atoms, 48 k-points): 5 s on 4 vCPUs (AMD EPYC).", "r²SCAN ΔSCF core-level binding energy from a ground state and a spin-polarised core-hole run, 2 runs (96 atoms, 6 k-points): 73 s to 2.1 min each on 16 vCPUs (AMD EPYC).", "Together these used 32 vCPU-hours."]}}